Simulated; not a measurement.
{"formula": "OsSbS", "space_group": "P2_1/c", "property": "orbital make-up of the electronic states", "method": {"name": "r²SCAN, with Löwdin's projections of the states", "program": "our DFT code", "known_error": "In our tests on 61 crystals, our DFT code and VASP agreed within 0.05 eV on a centre and 1 point on a share nine times in ten, but another choice of orbitals often changes a share by 10 to 60% of itself, and typically moves a centre by 0.1 eV, or by 0.3 for an early metal's d and 0.7 for a metal's p."}, "notes": ["Our DFT code projects the states on free atoms' orbitals, made orthogonal by Löwdin's method, and our own script averages over energy, so counts and shares are approximate.", "A shell's centre is the mean energy of the middle 80% of its filled states, over all its element's atoms, and its marks are the means around their 10% and 90% points. Its count includes its share of the bonds, so a formally empty shell has one too.", "Energies are from the valence-band top, and states are counted down to −12 eV, or −17 for Sb 5s, Sb 5p and S 3p. A shell may have gaps between its marks, so its centre is a mean and needn't be a level. Weight in a distant band can pull a mark far out, and the centre too.", "The shares of the highest filled and the lowest empty state are means over any states that are degenerate with them. Those within 0.3 eV can differ, since a flatter band nearby can outweigh that state.", "The rest of the states lies in shells that aren't named, such as most elements' outer s, or in no orbital, as between the atoms. Most metals' empty p shells aren't projected on, so their neighbours' counts and shares take in part of that weight.", "These states are calculated without spin–orbit coupling, which would split Os 5d and Sb 5p.", "The remaining notes are on the crystal's structure and ground state.", "The gap in r²SCAN is typically 20 to 30% too narrow, by our tests."], "values": {"filled_shells": {"Os 5d": {"electrons_per_atom": 7.1, "centre_eV": -2.56, "lower_mark_eV": -6.0, "upper_mark_eV": -0.6}, "Sb 5s": {"electrons_per_atom": 1.6, "centre_eV": -9.32, "lower_mark_eV": -11.3, "upper_mark_eV": -4.6}, "Sb 5p": {"electrons_per_atom": 3.1, "centre_eV": -3.37, "lower_mark_eV": -8.0, "upper_mark_eV": -0.9}, "S 3p": {"electrons_per_atom": 4.3, "centre_eV": -5.01, "lower_mark_eV": -7.4, "upper_mark_eV": -1.7}}, "shares_within_0.3_eV_of_the_valence_band_top_percent": {"Os 5d": 70, "Sb 5p": 13, "S 3p": 11, "Sb 5s": 1, "the rest": 5}, "shares_within_0.3_eV_of_the_conduction_band_bottom_percent": {"Os 5d": 53, "S 3p": 23, "Sb 5p": 12, "Sb 5s": 4, "the rest": 8}, "shares_of_the_highest_filled_state_percent": {"Os 5d": 53, "Sb 5p": 25, "S 3p": 17, "the rest": 5}, "shares_of_the_lowest_empty_state_percent": {"Os 5d": 70, "S 3p": 21, "Sb 5p": 5, "the rest": 3}}, "structure": {"cell": {"a": 6.243, "b": 6.164, "c": 6.252, "beta": 111.48}, "sites": [["Os", "4e", 0.2044, 0.0132, 0.1978], ["Sb", "4e", 0.3509, 0.6296, 0.1277], ["S", "4e", 0.1466, 0.1323, 0.8197]], "relaxed_in": "r²SCAN", "starting_structure": "a calculated one from the Materials Project"}, "ground_state": {"method": "r²SCAN", "program": "our DFT code", "energy_above_hull_meV_per_atom": 0, "magnetic_order": "none"}, "run_times": {"this_property": ["Our DFT code, r²SCAN single point with density of states (12 atoms, 100 k-points, 900-point k-mesh for the density of states): 30 s on 16 vCPUs (AMD EPYC)."]}}